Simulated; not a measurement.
{"film": "amorphous In–Ga oxide (In:Ga = 2:1)", "defect": "one N in place of an O", "method": "Plane-wave PAW DFT in our DFT code, at the one k-point (¼, ¼, ¼) and at the film's own fixed lattice. r²SCAN found the structures, with the middle of a smooth cutoff at 330 eV in the searches and then at 540 eV. HSE06, DD-PBE0 and HISS are single points at those structures, at 510 eV. DD-PBE0 has 1/ε∞ = 0.259 of exact exchange, by the film's calculated ε∞, and HISS is a double range-separated hybrid. An even number of electrons was relaxed without spin, and then tested for a lower magnetic state in r²SCAN, but not in the hybrids. \"HSE06, relaxed\" is no single point, but has each structure converged again in HSE06. At each charge DFT relaxed starting structures about the site. Where a first round of those gave a form of the wanted sort, with an even number of electrons, a learned potential proposed more. The lowest form of that sort was taken, which needn't be the lowest in the cell. Where hops were searched, it then settled, step by step, into any lower minimum that it reaches with its charge kept, either over less than 0.2 eV or, if that minimum is no hop away, by a way no higher than its lowest hop. The film wasn't annealed about it. At −1 it's the ion N³⁻ at the chosen O's site, or within 2.5 Å of it. At 0 that N has one hole, and at +1 it's bonded to a neighbouring O, wherever the two then lie. A lone N with two holes, or one that is bonded to several O, wasn't searched. A single hole counts as trapped if two atoms have at least 0.45 of its spin in r²SCAN, by Hirshfeld's moments. r²SCAN tends to spread a hole, and to distort the film too little about it. It may find none where a hybrid would, and the hybrids' single points may bind one too weakly. That, or a missed form, would make the correlation energy U too low. A formation energy has the Fermi level at the same method's conduction edge, counts N from ½N₂ and O from ½O₂ at rest, and has Kumagai and Oba's correction for a charge's images. A level (q/q′) is the Fermi level at which those charges' lowest forms tie. Unless they say otherwise, levels are counted from the same method's conduction edge in the perfect cell, with its atoms at rest, so a positive one is in the band. The valence edge is that cell's highest filled level, and a level under it means that the holes would rather be in the band. Two charges' forms may lie at different places, and what is calculated from both then includes the energy of that move. A site that has no such form, as one that traps nothing, has no value. Two sites that lead to one form count once. Each quantity is over the sites that have it in all the methods shown, if there are at least four, and a method that lacks over a fifth of its sites isn't shown. Any groups are by the metals about the defect's anion, or for a level or a filling about the O that was taken out.", "film's_making": "The film is modelled by 8 cubic, periodic and stoichiometric cells of 180 atoms, with no surface and no hydrogen of their own. A learned potential cooled each from a melt, at 10 K/ps from 1,900 to 700 K, at no pressure. r²SCAN relaxed the cells to zero pressure, though a cube keeps a shear stress of about 1 GPa, and aged them: it put a vacancy (neutral, and +2) or a proton at each O, or a hydride beside each metal atom, relaxed, undid that and relaxed again, and kept any form that was over 0.04 eV lower with no O–O or metal–metal bond. A wider search can still find lower ones. A sputtered or ALD film isn't made so, and its structure may differ.", "known_errors": {"levels": "At 30 sites of ten such defects in three compositions, r²SCAN's search was repeated with up to twice the starts and other random shakes. Of their 55 forms, 51 kept their energy within 0.05 eV. The other four differed by 0.3 to 0.5 eV (20 to 35% of r²SCAN's mean gap), two each way, so a search can miss a lower form. In cells four times as large, relaxed again in r²SCAN at the lower cutoff and with no new search, 55 formation energies moved by 0.13 eV, and 39 levels by 0.12 (root mean squares; both about 9% of that gap). Those of charged added O, of two holes and of two trapped electrons moved by up to 0.5. At the same structures, 16 r²SCAN levels differed in VASP by 0.04 eV, and 47 formation energies by 0.08 (root mean squares; 3 and 6% of that gap). From each method's conduction edge, 27 two-electron levels of added O, and of N, F or Cl in an O's place, lay on average 0.60 eV higher in r²SCAN than in the RPA with G₀W₀'s edge, and 0.42 higher in HSE06 (20 and 14% of G₀W₀'s gap). DD-PBE0's and HISS's differed from the RPA's by 2 and 4% of it (root mean squares)."}, "lab_check": {"levels": "No energy or level of this defect in an amorphous film was compared with a measurement, so those and their trends with composition are unchecked. In crystals, the enthalpies of making Zn₃N₂, GaN and InN from their metals' oxides and N₂, with O₂ given off, were compared with measured ones, at 298 K and with r²SCAN's harmonic modes. HSE06's were 8% too low (0.39 eV for each N; a root mean square), which misses our bar of 0.2 eV, DD-PBE0's 8%, r²SCAN's 6% and HISS's 3%. HSE06's changes between metals were off by 22% of the measured changes, within our bar of 50%. In crystalline ZnO, the (0/−1) level's depth under the conduction edge was compared with a measured optical threshold. HSE06's was 45% too shallow (0.95 eV), which misses our bar of 0.3 eV, r²SCAN's 72%, DD-PBE0's 30% and HISS's 27%, though a threshold can overstate a level's depth. There HSE06 puts most of the neutral form's hole on N, as is observed. The level's change between oxides is unchecked. HSE06's gap of amorphous InGaZnO₄ is 21% under measured ones, and DD-PBE0's and HISS's are 8 to 9% over."}, "density_g/cm³": 6.44, "sites": "16 in 8 cells, each an O that was chosen at random, apart from its cell's others", "of_which_are_in_a_lower_form_of_their_cell,_to_which_the_defect_led,_and_needn't_be_typical": 3, "mean_gap_eV": {"r²SCAN": 1.45, "HSE06": 2.45, "DD-PBE0": 3.23, "HISS": 3.4, "HSE06, relaxed": 2.5}, "sites_with_a_form_from_r²SCAN's_search,_by_charge": {"+1": 16, "0": 16, "−1": 16}, "sites_with_both_even_charges,_by_the_stablest_at_the_conduction_edge": {"r²SCAN": {"−1": 14, "0": 1, "+1": 1}, "HSE06": {"−1": 16}, "DD-PBE0": {"−1": 16}, "HISS": {"−1": 16}, "HSE06, relaxed": {"−1": 15}}, "the level (+1/−1) from the conduction edge, in eV": {"sites": 15, "mean": {"r²SCAN": -0.38, "HSE06": -0.53, "DD-PBE0": -0.87, "HISS": -0.96, "HSE06, relaxed": -0.57}, "standard_deviation": {"r²SCAN": 0.27, "HSE06": 0.27, "DD-PBE0": 0.27, "HISS": 0.28, "HSE06, relaxed": 0.27}, "least": {"r²SCAN": -0.87, "HSE06": -0.94, "DD-PBE0": -1.27, "HISS": -1.41, "HSE06, relaxed": -0.98}, "most": {"r²SCAN": 0.13, "HSE06": -0.01, "DD-PBE0": -0.35, "HISS": -0.46, "HSE06, relaxed": -0.05}, "HSE06's_mean_by_the_metals": {"In2Ga": "-0.54 at 5 sites", "In4": "-0.62 at 3 sites", "InGa2": "-0.31 at 4 sites"}}, "the level (+1/0) from the conduction edge, in eV": {"sites": 14, "mean": {"r²SCAN": -0.53, "HSE06": -0.55, "DD-PBE0": -0.9, "HISS": -1.12, "HSE06, relaxed": -0.57}, "standard_deviation": {"r²SCAN": 0.45, "HSE06": 0.47, "DD-PBE0": 0.47, "HISS": 0.54, "HSE06, relaxed": 0.47}, "least": {"r²SCAN": -1.18, "HSE06": -1.19, "DD-PBE0": -1.56, "HISS": -1.94, "HSE06, relaxed": -1.24}, "most": {"r²SCAN": 0.36, "HSE06": 0.35, "DD-PBE0": 0.0, "HISS": -0.2, "HSE06, relaxed": 0.29}, "HSE06's_mean_by_the_metals": {"In2Ga": "-0.74 at 5 sites", "In4": "-0.52 at 3 sites", "InGa2": "-0.14 at 3 sites"}}, "the level (0/−1) from the conduction edge, in eV": {"sites": 13, "mean": {"r²SCAN": -0.3, "HSE06": -0.56, "DD-PBE0": -0.89, "HISS": -0.86, "HSE06, relaxed": -0.62}, "standard_deviation": {"r²SCAN": 0.24, "HSE06": 0.28, "DD-PBE0": 0.28, "HISS": 0.33, "HSE06, relaxed": 0.28}, "least": {"r²SCAN": -0.67, "HSE06": -0.97, "DD-PBE0": -1.3, "HISS": -1.3, "HSE06, relaxed": -1.01}, "most": {"r²SCAN": 0.14, "HSE06": -0.04, "DD-PBE0": -0.37, "HISS": -0.25, "HSE06, relaxed": -0.08}, "HSE06's_mean_by_the_metals": {"In2Ga": "-0.33 at 5 sites", "In4": "-0.72 at 3 sites", "InGa2": "-0.68 at 3 sites"}}, "the level (+1/−1) over the valence edge, in eV": {"sites": 15, "mean": {"r²SCAN": 1.07, "HSE06": 1.93, "DD-PBE0": 2.36, "HISS": 2.45, "HSE06, relaxed": 1.94}, "standard_deviation": {"r²SCAN": 0.24, "HSE06": 0.24, "DD-PBE0": 0.24, "HISS": 0.24, "HSE06, relaxed": 0.23}, "least": {"r²SCAN": 0.63, "HSE06": 1.58, "DD-PBE0": 2.02, "HISS": 2.09, "HSE06, relaxed": 1.61}, "most": {"r²SCAN": 1.54, "HSE06": 2.38, "DD-PBE0": 2.81, "HISS": 2.87, "HSE06, relaxed": 2.32}, "HSE06's_mean_by_the_metals": {"In2Ga": "1.98 at 5 sites", "In4": "1.83 at 3 sites", "InGa2": "2.09 at 4 sites"}}, "the level (+1/0) over the valence edge, in eV": {"sites": 14, "mean": {"r²SCAN": 0.92, "HSE06": 1.9, "DD-PBE0": 2.33, "HISS": 2.28, "HSE06, relaxed": 1.93}, "standard_deviation": {"r²SCAN": 0.41, "HSE06": 0.43, "DD-PBE0": 0.44, "HISS": 0.5, "HSE06, relaxed": 0.45}, "least": {"r²SCAN": 0.2, "HSE06": 1.33, "DD-PBE0": 1.76, "HISS": 1.55, "HSE06, relaxed": 1.31}, "most": {"r²SCAN": 1.8, "HSE06": 2.78, "DD-PBE0": 3.21, "HISS": 3.2, "HSE06, relaxed": 2.84}, "HSE06's_mean_by_the_metals": {"In2Ga": "1.78 at 5 sites", "In4": "1.94 at 3 sites", "InGa2": "2.26 at 3 sites"}}, "the level (0/−1) over the valence edge, in eV": {"sites": 13, "mean": {"r²SCAN": 1.16, "HSE06": 1.89, "DD-PBE0": 2.34, "HISS": 2.55, "HSE06, relaxed": 1.9}, "standard_deviation": {"r²SCAN": 0.28, "HSE06": 0.31, "DD-PBE0": 0.31, "HISS": 0.37, "HSE06, relaxed": 0.3}, "least": {"r²SCAN": 0.76, "HSE06": 1.47, "DD-PBE0": 1.91, "HISS": 2.01, "HSE06, relaxed": 1.49}, "most": {"r²SCAN": 1.6, "HSE06": 2.35, "DD-PBE0": 2.8, "HISS": 3.12, "HSE06, relaxed": 2.36}, "HSE06's_mean_by_the_metals": {"In2Ga": "2.19 at 5 sites", "In4": "1.73 at 3 sites", "InGa2": "1.72 at 3 sites"}}, "the correlation energy U, which is the second electron's level less the first's, in eV": {"sites": 13, "mean": {"r²SCAN": 0.18, "HSE06": -0.06, "DD-PBE0": -0.03, "HISS": 0.22, "HSE06, relaxed": -0.08}, "standard_deviation": {"r²SCAN": 0.55, "HSE06": 0.62, "DD-PBE0": 0.63, "HISS": 0.76, "HSE06, relaxed": 0.62}, "least": {"r²SCAN": -0.91, "HSE06": -1.19, "DD-PBE0": -1.18, "HISS": -1.04, "HSE06, relaxed": -1.23}, "most": {"r²SCAN": 0.9, "HSE06": 0.65, "DD-PBE0": 0.68, "HISS": 1.06, "HSE06, relaxed": 0.64}, "HSE06's_mean_by_the_metals": {"In2Ga": "0.41 at 5 sites", "In4": "-0.20 at 3 sites", "InGa2": "-0.54 at 3 sites"}}, "the formation energy at charge +1, in eV": {"sites": 16, "mean": {"r²SCAN": 5.15, "HSE06": 5.2, "DD-PBE0": 5.55, "HISS": 5.82, "HSE06, relaxed": 5.24}, "standard_deviation": {"r²SCAN": 0.56, "HSE06": 0.55, "DD-PBE0": 0.55, "HISS": 0.58, "HSE06, relaxed": 0.54}, "least": {"r²SCAN": 3.96, "HSE06": 4.03, "DD-PBE0": 4.39, "HISS": 4.63, "HSE06, relaxed": 4.17}, "most": {"r²SCAN": 5.92, "HSE06": 5.96, "DD-PBE0": 6.33, "HISS": 6.73, "HSE06, relaxed": 6.02}}, "the formation energy at charge 0, in eV": {"sites": 14, "mean": {"r²SCAN": 4.65, "HSE06": 4.69, "DD-PBE0": 4.69, "HISS": 4.76, "HSE06, relaxed": 4.69}, "standard_deviation": {"r²SCAN": 0.14, "HSE06": 0.16, "DD-PBE0": 0.16, "HISS": 0.19, "HSE06, relaxed": 0.15}, "least": {"r²SCAN": 4.38, "HSE06": 4.4, "DD-PBE0": 4.41, "HISS": 4.39, "HSE06, relaxed": 4.4}, "most": {"r²SCAN": 4.86, "HSE06": 4.94, "DD-PBE0": 4.95, "HISS": 5.1, "HSE06, relaxed": 4.94}, "HSE06's_mean_by_the_metals": {"In2Ga": "4.66 at 6 sites", "InGa2": "4.70 at 3 sites"}}, "the formation energy at charge −1, in eV": {"sites": 15, "mean": {"r²SCAN": 4.34, "HSE06": 4.1, "DD-PBE0": 3.78, "HISS": 3.87, "HSE06, relaxed": 4.07}, "standard_deviation": {"r²SCAN": 0.21, "HSE06": 0.24, "DD-PBE0": 0.24, "HISS": 0.28, "HSE06, relaxed": 0.24}, "least": {"r²SCAN": 4.02, "HSE06": 3.75, "DD-PBE0": 3.42, "HISS": 3.51, "HSE06, relaxed": 3.7}, "most": {"r²SCAN": 4.8, "HSE06": 4.69, "DD-PBE0": 4.37, "HISS": 4.58, "HSE06, relaxed": 4.65}, "HSE06's_mean_by_the_metals": {"In2Ga2": "4.06 at 5 sites", "In3Ga": "4.17 at 3 sites", "In4": "3.91 at 3 sites"}}, "the energy of filling the same site's vacancy from ½N₂, from charge 0 to −1, with electrons at the conduction edge, in eV": {"sites": 9, "mean": {"r²SCAN": 0.57, "HSE06": 0.58, "DD-PBE0": 0.21, "HISS": -0.11, "HSE06, relaxed": 0.54}, "standard_deviation": {"r²SCAN": 0.62, "HSE06": 0.65, "DD-PBE0": 0.66, "HISS": 0.73, "HSE06, relaxed": 0.65}, "least": {"r²SCAN": -0.34, "HSE06": -0.39, "DD-PBE0": -0.77, "HISS": -1.15, "HSE06, relaxed": -0.43}, "most": {"r²SCAN": 1.49, "HSE06": 1.57, "DD-PBE0": 1.21, "HISS": 0.98, "HSE06, relaxed": 1.54}, "note": "Those that have it needn't be typical."}, "the energy of filling the same site's vacancy from ½N₂, from charge +2 to −1, with electrons at the conduction edge, in eV": {"sites": 9, "mean": {"r²SCAN": 1.42, "HSE06": 1.11, "DD-PBE0": 0.08, "HISS": -0.18, "HSE06, relaxed": 0.99}, "standard_deviation": {"r²SCAN": 0.68, "HSE06": 0.69, "DD-PBE0": 0.69, "HISS": 0.71, "HSE06, relaxed": 0.7}, "least": {"r²SCAN": 0.68, "HSE06": 0.35, "DD-PBE0": -0.69, "HISS": -0.95, "HSE06, relaxed": 0.21}, "most": {"r²SCAN": 2.69, "HSE06": 2.29, "DD-PBE0": 1.25, "HISS": 0.92, "HSE06, relaxed": 2.15}, "note": "Those that have it needn't be typical."}}